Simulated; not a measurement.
{"formula": "Y6NiTe5", "space_group": "C2/m", "property": "optical response and colour of a metal", "method": {"name": "r²SCAN+rVV10", "program": "dft", "known_error": "In our tests on 21 metals, its reflectance near 633 nm missed the measured one by 4 percentage points in the median, but by 19 to 28 in copper, TiN and AuAl₂, and in an earlier test by 38 in VN."}, "notes": ["The spectrum is that of independent particles, without local fields or spin–orbit coupling. The free electrons' damping isn't calculated, but taken as 0.1 eV. The transitions between bands are smeared by 0.1 eV, and their lifetimes, which would smooth peaks and dips, are left out.", "A reflectance is a flat surface's at normal incidence, and the colour is that of its mirror reflection in daylight. They and ε are means over polarisations. The film is free-standing and has that mean ε, and the sunlight is AM1.5G. The sphere is far smaller than the wavelength, and a value for a range is a mean over photon energy. The dip is the lowest clear local minimum from 390 to 750 nm, and its place is only rough."], "caution": "Some of these results are doubtful; see the notes after them.", "structure": {"cell": {"a": 7.519, "b": 12.963, "c": 7.459, "beta": 109.54}, "sites": [["Y", "4i", 0.2136, 0, 0.77], ["Y", "8j", 0.2177, 0.1456, 0.2203], ["Ni", "2a", 0, 0, 0], ["Te", "2d", 0, 0.5, 0.5], ["Te", "4g", 0, 0.3356, 0], ["Te", "4h", 0, 0.1813, 0.5]], "relaxed_in": "r²SCAN+rVV10", "starting_structure": "a guess, made by putting other elements into another crystal's structure, and relaxing or resizing it with learned potentials"}, "values": {"unscreened_plasma_energy_of_free_electrons_eV": null, "polarisation_of_plasmon_and_onset": "none, as they are those of the mean ε", "lowest_plasmon_eV": null, "interband_onset_eV": null, "reflectance_percent": {"450 nm": 31, "550 nm": 26, "633 nm": 25, "650 nm": 25}, "permittivity_at_633_nm": {"ε1": 5.7, "ε2": 4.8}, "dip_in_reflectance": {"wavelength_nm": 650, "reflectance_percent": 25}, "interband_ε2": {"0.5 eV": 23, "0.75 eV": 16, "1 eV": 14, "1.25 eV": 12, "1.5 eV": 8.3, "2 eV": 4.8, "3 eV": 7.9, "5 eV": 8.8}, "colour_CIELAB": {"L*": 58, "a*": 1, "b*": -7, "C*": 7}, "sunlight_absorbed_by_an_opaque_piece_percent": 66, "daylight_through_a_10_nm_film_percent": 58, "width_of_hyperbolic_range_eV": 0.0, "absorption_of_a_small_sphere_in_water_um2_per_um3": {"400 to 700 nm": 9.3, "700 to 1350 nm": 9.2}, "mean_interband_ε2_from_800_to_2500_nm": 14}, "ground_state": {"method": "r²SCAN+rVV10", "program": "dft", "energy_above_hull_meV_per_atom": 0, "magnetic_order": "none"}, "notes_on_the_results": {"notes": ["In this method it is a semimetal, whose few free carriers depend on how the Fermi level is smeared. Their plasma energy comes out about 1.3 eV, which is too rough to count as a value, and the plasmon gets none either.", "Up to 8 eV, the mean ε₂ of the transitions between bands has a local peak of 10 at 4.3 eV. It is already over 1 at 0.3 eV, the lowest energy that is looked at, so no onset is given.", "At 633 nm, depending on the polarisation, the reflectance runs from 23 to 27%, a contrast of 3 points by the unrounded values.", "Between 0.5 and 5 eV, a small sphere of it in water absorbs with its most prominent peak at 1.63 eV, where its cross-section for each volume is 12 μm² per μm³ and ε is 2.8 + 6.9i for the polarisation that absorbs most. By 5 eV that cross-section has risen further, to 44. The sphere's plasmon needs ε₁ near −3.5 and a small ε₂.", "From 5.71 eV to 5.84 eV, ε₁ is negative for one polarisation and positive for another, and that is the widest of several such stretches. But to count as hyperbolic it has to be larger in size than ε₂ in both, and no such range is 0.05 eV wide. Within that stretch it comes nearest at 5.78 eV, where ε is −0.37 + 9.5i nearly perpendicular to the bc plane and 0.37 + 9.2i at 7° from c."]}, "run_times": {"this_property": ["r²SCAN+rVV10 single point with independent-particle optics (12 atoms, 192 k-points, 48-point k-mesh for the optics, 211 bands, k·p interpolation between the k-points): 56 s on 16 vCPUs (AMD EPYC)."]}}